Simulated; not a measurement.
{"formula": "CuMg2GaSe4", "space_group": "I-42m", "property": "point defect", "of": {"defect": "Zn on Cu's site"}, "method": {"name": "r²SCAN supercell at one k-point, searched from several starting structures in PBEsol, corrected for its size, and set against HSE06's band edges", "program": "VASP 6.6.1, with our DFT code for the band edges and the permittivity, and pydefect 0.10.1 for the correction"}, "notes": ["Charges from +1 to −1 were calculated, in a supercell of 48 atoms whose images lie 10.8 Å apart. There, at one mean-value k-point, away from Γ, VASP relaxed eleven defect structures with PBEsol, and then, with r²SCAN, the best at each charge that the defect held. A relaxation stops, often at its first step in the second functional, once it is predicted to gain under 4 meV more in the first or 8 meV in the second, and that gain is counted. One that runs out of steps may have up to 50 meV left. The size correction (after Kumagai and Oba) uses a static permittivity of 8.4 to 8.6 by axis.", "Only the nearest neighbours are listed, so longer bonds may be left out.", "The remaining notes are on the crystal's structure and ground state.", "r²SCAN puts Cu's and Ag's filled d levels too high, so such a compound's gap is typically 0.6 to 1.1 eV too narrow, and can close."], "caution": "Some of these results are doubtful; see the notes after them.", "structure": {"cell": {"a": 5.779, "c": 11.509}, "sites": [["Cu", "2a", 0, 0, 0], ["Mg", "4d", 0, 0.5, 0.25], ["Ga", "2b", 0, 0, 0.5], ["Se", "8i", 0.2481, 0.2481, 0.3837]], "relaxed_in": "r²SCAN", "starting_structure": "a calculated one, made by putting other elements into a structure from the Materials Project or the Crystallography Open Database and relaxing it with the learned potential PET-OMat"}, "values": {"host_band_gap_eV": 2.21, "stable_charges": [1, 0], "further_charges_may_be_stable": true, "transition_levels": [{"charges": "+1/0", "above_valence_band_eV": null, "below_conduction_band_eV": null}], "formation_energy_with_fermi_level_at_valence_band_top_eV": {"+1": -0.97, "0": null, "-1": 3.81}, "formation_energy_with_fermi_level_in_mid_gap_eV": 0.13, "growth_for_these_energies": {"favours_the_defect": "most", "chemical_potentials_from_elements_at_0_K_eV": {"Zn": -0.81, "Cu": 0.0}, "in_equilibrium_with": ["the phases into which the crystal would decompose, in its place", "elemental Cu", "solid CuGaSe₂ from the Materials Project", "solid ZnGa₂Se₄ from the Materials Project"]}, "unpaired_electrons": {"+1": 0, "0": 1}}, "ground_state": {"method": "r²SCAN", "program": "our DFT code", "energy_above_hull_meV_per_atom": 30, "magnetic_order": "none"}, "notes_on_the_results": {"notes": ["Aligned by the mean electrostatic potential, HSE06's valence-band top lies 0.66 eV below r²SCAN's, and its conduction-band bottom 0.13 eV above r²SCAN's, whose gap is 1.43 eV with the supercell's settings. Unless it is said below, a deep level stays put while those edges move, so its depth changes by that edge's shift.", "It isn't known whether the defect can turn negative.", "At a charge of +1, it has 4 Se at 2.50 Å, where Cu had 4 Se at 2.46 Å. At a charge of 0 the defect has the localised electron. 33% of its orbital is on one Ga, with 40% in all on four Se nearby. The Ga's 4 bonds to Se, of 2.42 to 2.47 Å, lengthen by between 0.13 and 0.16 Å.", "At a charge of −1 it or the atoms near it can rearrange, but the best such structure that was found misses being stable by 0.42 eV where it comes nearest: it has 4 Se at 2.37 to 2.51 Å, where Cu had 4 Se at 2.46 Å, and one Ga atom has moved 1.6 Å off its site.", "These energies put the crystal 30 meV per atom above its competing phases of other formulas, so it is taken as level with them, which narrows the chemical potentials' range or fixes them.", "At a charge of −1 the extra electrons spread widely from each of the search's usual starting structures that settled in PBEsol, whose conduction band lies too low. So four distorted starting structures were relaxed again at a k-point where that band lies 0.31 eV higher. The lowest structure that kept those electrons localised was relaxed in r²SCAN at the usual k-point, and kept them there too.", "These further numbers aren't settled. The distortion that traps the electron costs 0.44 eV, so that its light would peak at 1.72 eV.", "At a charge of 0 the electron is loosely trapped. In our tests such ones came out up to 1.1 eV deeper than in HSE06, so that charge's energy and levels aren't settled.", "These numbers aren't settled, and are only for information. With the Fermi level at the valence-band top, the formation energy came out at 1.18 eV at a charge of 0. A localised carrier's energy is from an orbital of the distorted cell without it, and moves with its band edge from r²SCAN to HSE06. Counted from the valence-band top, the runs put the level (+1/0) at 2.15 eV.", "With the Fermi level less than 0.97 eV above the valence-band top its energy is below zero, so it would form until it had pushed the Fermi level back."], "on_the_method": {"known_error": "Twenty donors' levels were 0.15 eV from measured ones on average, but the seven deeper than 0.1 eV were 0.4 off and the worst 1.4; formation energies were 0.5 eV off for Schottky and Frenkel pairs, nearly all in halides, and a like calculation of neutral oxygen vacancies was 0.8 eV off."}}, "run_times": {"this_property": ["Our DFT code, r²SCAN single point (8 atoms, 75 k-points): 12 s on 4 vCPUs (Intel Xeon Platinum 8488C).", "Our DFT code, HSE06 single point with band energies (8 atoms, 75 k-points, bands at 2 k-points): 62 s on 16 vCPUs (AMD EPYC).", "Our DFT code, r²SCAN single point with band energies (8 atoms, 5×5×5 k-mesh, bands at 4 k-points): 7 s on 4 vCPUs (Intel Xeon 6975P-C).", "Our DFT code, r²SCAN DFPT Γ-point phonons, permittivity and Born charges with their ground state (8 atoms, 147 k-points, further k-points of its own for the field's response): 2.2 min on 4 vCPUs (Intel Xeon 6975P-C).", "pydefect, finite-size charge corrections, 17 runs: 1 to 3 s each on 4 vCPUs, summing to 33 s.", "Its runs, timed or not, include those on the perfect crystal, and any on an element, but not those behind its hull of competing phases."]}}